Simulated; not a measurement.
{"formula": "Sr2AgRhO5", "space_group": "Cmcm", "property": "relaxed structure and formation energy", "method": {"name": "r²SCAN", "program": "dft", "known_error": "On oxides and halides in our tests, it missed measured formation enthalpies by 0.07 eV per atom and volumes by 1% on average. Its competing phases and elements may have used any of our builds. Put on one zero, their energies agreed within 0.13 meV per atom in nine of ten, but about one magnetic run in fifty ended in another state."}, "notes": ["A learned potential took the relaxation's first steps, and DFT finished it. No distortion of lower symmetry was looked for, except any that an order of spins or orbitals brings, so the crystal may be unstable against one.", "The hull is built from a list of measured and predicted phases of these elements, in the same method. Most of those were relaxed by a learned potential and then loosely by DFT, which in a few left the potential's cell as it was.", "In our tests the cohesive energies of 22 transition metals missed by 0.4 eV per atom on average, and a compound carries its elements' errors in proportion.", "The states at the Fermi level are averaged over about 0.1 eV.", "A label such as O1 counts that element's sites, in the structure's order.", "The formation energy is relative to fcc Ag, fcc Sr (ferromagnetic in r²SCAN, unlike the real metal; the moments lower that metal by about 8 meV per Sr atom), fcc Rh and O₂ molecules.", "Our list of phases has no other structure of this formula, so none was compared.", "Without a U, r²SCAN can turn an insulating oxide or halide with moments into a metal.", "The calculation leaves out spin–orbit coupling, which is strong on Rh, and can change or remove the moments, and with them the order and any gap.", "r²SCAN can give a metal moments that are too large, or that the real one lacks, and can choose the wrong order."], "caution": "Some of these results are doubtful; see the notes after them.", "values": {"formation_energy_eV_per_atom": -1.71, "energy_above_hull_meV_per_atom": 72, "cohesive_energy_eV_per_atom": 4.61, "band_gap_eV": 0.0, "states_at_fermi_level_per_eV_per_atom": 0.32, "unenhanced_sommerfeld_coefficient_mJ_per_K2_per_mol_of_atoms": 0.76, "density_g_per_cm3": 6.55, "volume_Å3_per_atom": 13.12, "magnetic_order": "antiferromagnetic", "kind_of_order_is_decided_in_this_method": false, "net_moment_μB_per_formula_unit": 0.0, "dimensions_of_bonding": 3, "is_polar": false, "nearest_neighbours_Å": {"Rh–O": 1.9, "Ag–O": 2.22, "Sr–O": 2.5}, "neighbours": {"Ag": "5 O (2 at 2.22, 1 at 2.32 and 2 at 2.33 Å) [distorted AgO₅ trigonal bipyramid]", "Sr": "8 O at 2.50 to 2.65 Å", "Rh": "6 O (1 at 1.90, 1 at 2.01 and 4 at 2.05 Å) [RhO₆ octahedron, angles 74 to 106°]", "O1": "2 Ag at 2.33 Å and 4 Sr at 2.53 Å", "O2": "1 Rh at 1.90 Å, 2 Ag at 2.22 Å and 2 Sr at 2.63 Å", "O3": "1 Rh at 2.01 Å, 1 Ag at 2.32 Å (Rh–O–Ag 180°) and 4 Sr at 2.63 Å", "O4": "2 Rh at 2.05 Å (106° apart) and 3 Sr (1 at 2.50 and 2 at 2.65 Å)"}, "shortest_distances_of_other_pairs_Å": {"Sr–Rh": 3.08, "Ag–Ag": 3.28, "Sr–Sr": 3.28, "Rh–Rh": 3.28, "Ag–Sr": 3.31, "Ag–Rh": 3.78}, "lowest_mixture_of_other_formulas": [{"formula": "Sr2RhO4", "space_group": "I4_1/acd", "share_of_atoms": 0.518, "formation_energy_eV_per_atom": -2.217, "structure_is_from": "the Materials Project"}, {"formula": "SrAg3O4", "space_group": "Pm-3n", "share_of_atoms": 0.296, "formation_energy_eV_per_atom": -0.976, "structure_is_from": "OQMD"}, {"formula": "SrRhO3", "space_group": "Cmcm", "share_of_atoms": 0.185, "formation_energy_eV_per_atom": -1.853, "structure_is_by_analogy": true}], "energy_above_that_mixture_meV_per_atom": 72}, "structure": {"cell": {"a": 3.279, "b": 15.477, "c": 9.309}, "sites": [["Ag", "4c", 0, 0.008, 0.25], ["Sr", "8f", 0, 0.3767, 0.0312], ["Rh", "4c", 0, 0.7278, 0.25], ["O", "4a", 0, 0, 0], ["O", "4c", 0, 0.6051, 0.25], ["O", "4c", 0, 0.8577, 0.25], ["O", "8f", 0, 0.2241, 0.1175]], "relaxed_in": "r²SCAN", "before_relaxation": {"source": "a calculated one from the Alexandria database", "space_group": "Cmcm", "cell": {"a": 3.339, "b": 15.592, "c": 9.434}, "sites": [["Ag", "4c", 0, 0.0089, 0.25], ["Sr", "8f", 0, 0.3768, 0.0312], ["Rh", "4c", 0, 0.7281, 0.25], ["O", "4a", 0, 0, 0], ["O", "4c", 0, 0.6039, 0.25], ["O", "4c", 0, 0.8594, 0.25], ["O", "8f", 0, 0.224, 0.1175]]}}, "notes_on_the_results": {"notes": ["Through its 5 O, Ag shares edges with 8 Sr, and corners with 4 Ag (Ag–O–Ag 95 to 180°) and 3 Rh. Through its 8 O, Sr shares faces with 2 Sr and 1 Rh, edges with 4 Ag, 4 Sr and 2 Rh, and corners with 5 Sr and 2 Rh. Through its 6 O, Rh shares faces with 2 Sr, edges with 4 Sr and 2 Rh, and corners with 3 Ag and 4 Sr.", "The magnetic order is undecided, since the lowest states are too close to rank with confidence."]}, "run_times": {"relaxation_and_ground_state": ["The learned potential PET-MAD, first guess at the structure, which DFT may not use (18 atoms): 13 s on 4 vCPUs (Intel Xeon).", "r²SCAN single point, 6 runs (18 atoms): from 14 s (80 k-points, spin-polarised, light settings) to 36 s (40 k-points, spin-polarised) on 4 vCPUs, summing to 2.1 min.", "r²SCAN single point, 12 runs (spin-polarised): from 9 s (36 atoms, 40 k-points, light settings) to 97 s (72 atoms, 40 k-points, light settings) on 16 vCPUs, summing to 7.8 min.", "r²SCAN relaxation, 3 runs (spin-polarised): from 22 s (18 atoms, 192 k-points, 7 steps) to 2.3 min (36 atoms, 240 k-points, 5 steps) on 16 vCPUs, summing to 3.3 min.", "r²SCAN single point with band energies (36 atoms, 240 k-points, bands at 120 k-points, spin-polarised): 58 s on 16 vCPUs (AMD EPYC).", "Together these used 3.4 vCPU-hours."]}}